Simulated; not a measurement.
{"formula": "V2O5", "space_group": "C2/m", "property": "Seebeck coefficient against doping and temperature", "of": {"carriers": "holes"}, "method": {"name": "Boltzmann equation at a constant relaxation time, on HSE06's bands with spin–orbit coupling, as our own script fitted them to its levels and r²SCAN's", "program": "The DFT code and BoltzTraP2 26.3.1"}, "notes": ["BoltzTraP2 interpolated the bands from 392 k-points that symmetry leaves distinct, and misses further points near the edges by about 1 meV.", "Each mass is that of one parabolic band with as many holes and the same conductivity or Seebeck coefficient.", "While one sign of carrier conducts, the coefficient depends on how the relaxation time changes with energy, and not on its length. The second set of values has scattering in proportion to the density of states, which in doped crystals missed measurements by more, nearly always falling short, and sometimes had the wrong sign.", "Doping only moves the Fermi level in the static crystal's bands, which is crude at 10²¹ per cm³. Phonon drag and polarons are left out, and whether the crystal can be so doped or so heated isn't calculated.", "The remaining notes are on the crystal's structure and ground state.", "The gap in r²SCAN+rVV10 is typically 20 to 30% too narrow, by our tests."], "caution": "Some of these results are doubtful; see the notes after them.", "structure": {"cell": {"a": 11.509, "b": 3.539, "c": 4.241, "beta": 90.38}, "sites": [["V", "4i", 0.1483, 0, 0.1091], ["O", "2a", 0, 0, 0], ["O", "4i", 0.1467, 0, 0.4811], ["O", "4i", 0.3186, 0, 0.9988]], "relaxed_in": "r²SCAN+rVV10", "starting_structure": "a calculated one from the Materials Project"}, "values": {"net_doping_per_cm3": [1e+18, 1e+19, 1e+20, 1e+21], "seebeck_coefficient_microvolt_per_K": {"300 K": [737, 539, 343, 159], "600 K": [807, 609, 411, 214], "900 K": [841, 643, 445, 247]}, "seebeck_coefficient_with_scattering_by_density_of_states_microvolt_per_K": {"300 K": [677, 479, 286, 133], "600 K": [786, 588, 391, 204], "900 K": [827, 629, 431, 235]}, "seebeck_coefficient_by_axis_microvolt_per_K": {"best conducting": {"300 K": [738, 540, 344, 161], "600 K": [808, 610, 412, 215], "900 K": [839, 641, 443, 244]}, "second": {"300 K": [735, 536, 338, 142], "600 K": [791, 593, 394, 197], "900 K": [825, 627, 428, 231]}, "third": {"300 K": [720, 522, 326, 144], "600 K": [832, 635, 438, 252], "900 K": [923, 726, 529, 338]}}, "conductivity_over_relaxation_time_1e18_per_ohm_m_s": {"300 K": [0.011, 0.11, 1.1, 11], "600 K": [0.01, 0.1, 1.0, 9.7], "900 K": [0.0092, 0.092, 0.92, 9.0]}, "conductivity_over_relaxation_time_by_axis_1e18_per_ohm_m_s": {"best conducting": {"300 K": [0.03, 0.3, 3.0, 28], "600 K": [0.027, 0.27, 2.7, 26], "900 K": [0.024, 0.24, 2.4, 24]}, "second": {"300 K": [0.0032, 0.032, 0.31, 2.8], "600 K": [0.0026, 0.026, 0.25, 2.3], "900 K": [0.0022, 0.022, 0.22, 2.0]}, "third": {"300 K": [0.00099, 0.0099, 0.097, 0.85], "600 K": [0.00085, 0.0085, 0.085, 0.83], "900 K": [0.001, 0.01, 0.1, 1.0]}}, "fermi_level_below_the_valence_band_top_eV": {"300 K": [-0.16, -0.1, -0.03, 0.04], "600 K": [-0.37, -0.25, -0.13, 0.0], "900 K": [-0.6, -0.42, -0.24, -0.05]}, "conductivity_mass_in_electron_masses": {"300 K": [2.5, 2.5, 2.5, 2.7], "600 K": [2.8, 2.8, 2.8, 2.9], "900 K": [3.1, 3.1, 3.1, 3.1]}, "seebeck_mass_in_electron_masses": {"300 K": [6.6, 6.6, 6.6, 6.6], "600 K": [5.7, 5.7, 5.7, 5.4], "900 K": [4.9, 4.9, 4.9, 4.7]}, "highest_power_factor_over_relaxation_time_1e10_W_per_m_K2_s": {"300 K": 27, "600 K": 44, "900 K": 55}, "doping_at_that_power_factor_per_cm3": {"300 K": 1e+21, "600 K": 1e+21, "900 K": 1e+21}, "seebeck_coefficient_at_that_power_factor_microvolt_per_K": {"300 K": 159, "600 K": 214, "900 K": 247}, "gap_of_these_bands_eV": 3.14}, "ground_state": {"method": "r²SCAN+rVV10", "program": "dft", "energy_above_hull_meV_per_atom": 15, "magnetic_order": "none"}, "notes_on_the_results": {"notes": ["The bands are r²SCAN's, corrected by a fit to HSE06's own levels at 73 k-points. Near the edges the fit misses a point that is left out of it by about 3 meV, on average.", "The bands have a gap of 3.14 eV, against a gap of 1.91 eV in r²SCAN with spin–orbit coupling.", "Within 0.3 eV of their top, the valence bands have maxima at the zone-boundary point k = (1, 0, −0.5) (one valley) and at a point near k = (0.01, 0.45, −0.5) (2 valleys, 0.15 eV lower). Here k is in the reciprocal axes of the conventional cell. Valleys with a barrier of under 15 meV between them count as one.", "The values without an axis are for grains of all orientations side by side. In so low a symmetry the axes are the conductivity's principal ones, which are found anew at each doping and temperature. It can conduct under 5% as well along the third as it does at best, so the coefficient there is of little use.", "The highest power factor is sought among the dopings of 10¹⁷ to 10²¹ per cm³ that give the coefficient the carriers' own sign, and leave the Fermi level within 0.5 eV of the gap. At 300, 600 and 900 K it is still rising at one of those limits.", "The remaining notes are on the crystal's structure and ground state.", "The crystal's relaxation began in space group P-1 with 14 atoms in the primitive cell, and ended within 0.03 Å of the higher symmetry of space group C2/m.", "The crystal lies 15 meV per atom above another structure of this formula, one from our own calculations in space group P4/n."], "on_the_method": {"known_error": "In our only tests with gaps over 1 eV in r²SCAN, on three oxides and TiCoSb, whose gaps reach 2.2 eV, it fell short of all 14 measured coefficients, typically by a third."}}, "run_times": {"this_property": ["r²SCAN single point, 2 runs (7 atoms): 4 s (120 k-points) and 8 s (480 k-points) on 4 vCPUs (AMD EPYC).", "r²SCAN single point with band energies, 2 runs (7 atoms, 120 k-points): 5 s (bands at 18 k-points) and 7 s (bands at 165 k-points) on 4 vCPUs (AMD EPYC).", "r²SCAN+SOC single point with band energies, 5 runs (7 atoms, 120 k-points): from 7 s (bands at 25 k-points) to 12 s (bands at 146 k-points) on 16 vCPUs (AMD EPYC), summing to 49 s.", "Gaussian-process model of a hybrid's correction to the bands, 3 runs: 1 to 2 s each on 4 vCPUs (AMD EPYC), summing to 5 s.", "HSE06+SOC single point with band energies, 2 runs (7 atoms, 72 k-points, light settings): 36 s (bands at 20 k-points) and 50 s (bands at 28 k-points) on 16 vCPUs (AMD EPYC).", "BoltzTraP2, band interpolation and Boltzmann transport (7 atoms, 5 bands, 392 irreducible k-points): 6 s on 4 vCPUs (AMD EPYC).", "BoltzTraP2, band interpolation and search for valleys (7 atoms, 5 bands, 392 irreducible k-points): 3 s on 4 vCPUs (AMD EPYC).", "Together these used 39 vCPU-minutes."]}}